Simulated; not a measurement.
{"formula": "RhF6", "space_group": "Pnma", "property": "altermagnetism and spin splitting", "method": {"name": "r²SCAN+rVV10", "program": "dft", "known_error": "Its classing of a given order agreed with a second analysis for all 137 antiferromagnets in our tests, so it is as sure as the calculated order and structure."}, "notes": ["The remaining notes are on the crystal's structure and ground state.", "Without a U, the gap in r²SCAN+rVV10 of a compound with moments on an open d shell can be several times too narrow.", "r²SCAN+rVV10 can choose the wrong magnetic order, or give one to a crystal that really has none."], "caution": "The crystal's structure or ground state is in some doubt; see the notes after the results.", "structure": {"cell": {"a": 9.039, "b": 8.3, "c": 4.796}, "sites": [["Rh", "4c", 0.1267, 0.25, 0.0887], ["F", "4c", 0.0073, 0.25, 0.7807], ["F", "4c", 0.2452, 0.25, 0.3984], ["F", "8d", 0.011, 0.0942, 0.2479], ["F", "8d", 0.2427, 0.0944, 0.9306]], "relaxed_in": "r²SCAN+rVV10", "starting_structure": "a calculated one from the Materials Cloud three-dimensional crystals database, as copied in the data set Massive Atomic Diversity"}, "values": {"is_altermagnet": false, "largest_spin_moment_within_a_sphere_μB": 1.31, "best_other_order_less_best_altermagnet_meV_per_magnetic_atom": -5.1}, "ground_state": {"method": "r²SCAN+rVV10", "program": "dft", "energy_above_hull_meV_per_atom": 0, "magnetic_order": "antiferromagnetic"}, "notes_on_the_results": {"notes": ["In the calculated order, spins are opposed in all of the Rh–Rh pairs at 4.78 Å and in all at 4.80 Å. The real crystal's pattern can be another.", "It isn't an altermagnet, since a translation takes one spin's atoms to the other's, which makes the two spins' bands the same at every k-point. Of the orders that were searched, the best altermagnet lies 5.1 meV per Rh higher. That compares the best order of each sort on the structure and k-points of the search's rougher runs, and so leaves out what each gains by relaxing.", "The remaining notes are on the crystal's structure and ground state.", "An estimate puts this formula's other structure higher. It rests on a stored DFT result in the DFT code's r²SCAN, shifted by a fit to the scale of the DFT code's r²SCAN+rVV10. Only the shift depends on a structure that a learned potential relaxed.", "The ground state leaves out spin–orbit coupling, which is strong on Rh, and can change or remove the moments, and with them the order and any gap."]}}